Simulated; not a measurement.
{"formula": "Ba8IrAg2Au", "space_group": "P2/m", "property": "Mössbauer parameters", "of": {"nucleus": "197Au"}, "method": {"name": "r²SCAN", "program": "dft", "known_error": "Those of linear gold(I) were 11 to 38% too small, and those of square-planar gold(III) up to 1.9 mm/s off, most of all where the measured one is near zero."}, "notes": ["Spin–orbit coupling is left out, which can move the gradients at and beside Ir and Au. In our tests it moved some heavy elements' by next to nothing, and Bi's in Bi₂Se₃ by over half.", "Where the asymmetry is near 1, the signs and Vzz's axis say little.", "The line was fitted to shifts from −1.47 to +2.45 mm/s, so one outside that range may be further off."], "values": {"sites": {"Au": {"isomer_shift_mm_per_s": null, "quadrupole_splitting_mm_per_s": -0.87, "Vzz_1e21_V_per_m2": -7.18, "asymmetry": 0.96, "Vzz_axis": "at 85° to its shortest bond (to Ba)"}}}, "structure": {"cell": {"a": 7.706, "b": 9.605, "c": 7.84, "beta": 90.13}, "sites": [["Ba", "2m", 0.2597, 0, 0.2947], ["Ba", "2n", 0.2795, 0.5, 0.3139], ["Ba", "4o", 0.2073, 0.2336, 0.8256], ["Ir", "1a", 0, 0, 0], ["Ag", "2l", 0.5, 0.2425, 0.5], ["Au", "1b", 0, 0.5, 0]], "relaxed_in": "r²SCAN", "starting_structure": "a calculated one from the Alexandria database"}, "ground_state": {"method": "r²SCAN", "program": "dft", "energy_above_hull_meV_per_atom": null, "magnetic_order": "none"}, "notes_on_the_results": {"notes": ["The parameters are for atoms at rest. Velocities are for the γ ray of 77.3 keV. The splitting has the sign of eQVzz, for the ground level's tabulated quadrupole moment Q of +547 mb (Stone, IAEA, INDC(NDS)-0833, 2021).", "At Au the isomer shift comes out as +8.56 mm/s.", "By Löwdin's projections in the DFT code, Au's d orbitals hold 9.71 electrons, and dxy + dx²−y² − (dxz + dyz)/2 − dz² is −0.02, with z along the axis of Vzz. These counts move charge from anions to cations, so they compare only between sites with like neighbours, and to about 0.03 electron. A positive imbalance makes Vzz more positive, but uneven p orbitals, which aren't counted, often outweigh it.", "The isomer shift is against a source in Pt, from the density at the nucleus by a straight line that is fitted to the measured shifts of 12 sites. It misses those by nearly a fifth of their range, so the shift isn't given as a value.", "The remaining notes are on the crystal's structure and ground state.", "We don't give the energy above the hull, which is in doubt."]}, "run_times": {"this_property": ["r²SCAN single point with electric field gradients (12 atoms, 336 k-points): 4.1 min on 4 vCPUs (Intel Xeon).", "r²SCAN single point with electric field gradients on a coarser k-mesh as a check (12 atoms, 150 k-points): 2.0 min on 4 vCPUs (Intel Xeon).", "r²SCAN single point (12 atoms, 150 k-points): 35 s on 16 vCPUs (AMD EPYC).", "Together these used 34 vCPU-minutes."]}}